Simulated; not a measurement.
{"formula": "BaSrCaWO6", "space_group": "P-1", "property": "relaxed structure and formation energy", "method": {"name": "r²SCAN", "program": "dft", "known_error": "On oxides and halides in our tests, it missed measured formation enthalpies by 0.07 eV per atom and volumes by 1% on average. Its competing phases and elements may have used one too. Put on one zero, their energies agreed within 0.13 meV per atom in nine of ten, but about one magnetic run in fifty ended in another state."}, "notes": ["A learned potential took the relaxation's first steps, and DFT finished it. No distortion of lower symmetry was looked for, except any that an order of spins or orbitals brings, so the crystal may be unstable against one.", "The values with spin–orbit coupling rest on a further run, with no atom moved. All the others leave it out.", "The hull is built from a list of measured and predicted phases of these elements, in the same method. Most of those were relaxed by a learned potential and then loosely by DFT, which in a few left the potential's cell as it was.", "In our tests the cohesive energies of 22 transition metals missed by 0.4 eV per atom on average, and a compound carries its elements' errors in proportion.", "A label such as Ca1 counts that element's sites, in the structure's order.", "The relaxed crystal is itself among the listed phases, one from the Materials Project.", "In a wide-gap oxide of Ti, V, Nb, Ta, Mo or W, the gap in r²SCAN is typically 0 to 15% below the measured edge of absorption, by our tests."], "caution": "Some of these results are doubtful; see the notes after them.", "structure": {"cell": {"a": 5.884, "b": 5.885, "c": 8.31, "alpha": 90.38, "beta": 90.29, "gamma": 89.8}, "sites": [["Ba", "2i", 0.004, 0.5146, 0.7498], ["Sr", "2i", 0.498, 0.0227, 0.7505], ["Ca", "1a", 0, 0, 0], ["Ca", "1h", 0.5, 0.5, 0.5], ["W", "1b", 0, 0, 0.5], ["W", "1e", 0.5, 0.5, 0], ["O", "2i", 0.0675, -0.0166, 0.2731], ["O", "2i", 0.2053, 0.2516, 0.5217], ["O", "2i", 0.2432, 0.3003, 0.985], ["O", "2i", 0.2518, 0.7982, 0.5439], ["O", "2i", 0.3077, 0.7606, 0.9581], ["O", "2i", 0.4515, 0.5401, 0.2274]], "relaxed_in": "r²SCAN", "before_relaxation": {"source": "a calculated one from the Materials Project", "space_group": "P-1", "cell": {"a": 5.956, "b": 5.975, "c": 8.424, "alpha": 90.46, "beta": 90.34, "gamma": 90.28}, "sites": [["Ba", "2i", 0.0035, 0.5224, 0.7507], ["Sr", "2i", 0.4956, 0.0335, 0.7512], ["Ca", "1a", 0, 0, 0], ["Ca", "1h", 0.5, 0.5, 0.5], ["W", "1b", 0, 0, 0.5], ["W", "1e", 0.5, 0.5, 0], ["O", "2i", 0.0754, 0.0028, 0.2729], ["O", "2i", 0.1987, 0.2578, 0.5347], ["O", "2i", 0.2418, 0.2997, 0.9742], ["O", "2i", 0.2579, 0.8035, 0.5402], ["O", "2i", 0.309, 0.7631, 0.9624], ["O", "2i", 0.4449, 0.5297, 0.2283]]}}, "values": {"formation_energy_eV_per_atom": -3.052, "energy_above_hull_meV_per_atom": 14, "cohesive_energy_eV_per_atom": 6.14, "band_gap_eV": 3.49, "gap_is_direct": true, "least_direct_gap_eV": 3.49, "density_g_per_cm3": 6.29, "volume_Å3_per_atom": 14.39, "magnetic_order": "none", "formation_energy_with_spin_orbit_eV_per_atom": -3.046, "band_gap_with_spin_orbit_eV": 3.47, "least_direct_gap_with_spin_orbit_eV": 3.47, "dimensions_of_bonding": 3, "is_polar": false, "nearest_neighbours_Å": {"W–O": 1.92, "Ca–O": 2.28, "Sr–O": 2.56, "Ba–O": 2.71}, "neighbours": {"Ba": "10 O at 2.71 to 3.22 Å [2 more O at 3.40 to 3.46 Å]", "Sr": "12 O at 2.56 to 3.33 Å [distorted SrO₁₂ cuboctahedron]", "Ca1 and Ca2": "6 O at 2.28 to 2.32 Å [CaO₆ octahedron, angles 87 to 93°]", "W1 and W2": "6 O at 1.92 to 1.94 Å [WO₆ octahedron]", "O1": "1 W at 1.93 Å, 1 Ca at 2.30 Å, 1 Sr at 2.56 Å and 2 Ba at 2.97 and 2.99 Å", "O2": "1 W at 1.92 Å, 1 Ca at 2.28 Å, 2 Ba at 2.71 and 2.92 Å and 2 Sr at 2.90 and 3.28 Å", "O3": "1 W at 1.92 Å, 1 Ca at 2.28 Å, 2 Ba at 2.72 and 2.85 Å and 2 Sr at 2.95 and 3.28 Å", "O4 and O5": "1 W at 1.93 to 1.94 Å, 1 Ca at 2.31 to 2.32 Å, 2 Sr (1 at 2.58 to 2.60 and 1 at 2.96 to 3.06 Å) and 1 Ba at 2.81 to 2.87 Å", "O6": "1 W at 1.93 Å, 1 Ca at 2.30 Å, 2 Sr at 2.60 and 3.33 Å and 2 Ba at 2.71 and 3.22 Å"}, "shortest_distances_of_other_pairs_Å": {"Sr–W": 3.48, "Sr–Ca": 3.51, "Ba–Ca": 3.52, "Ba–W": 3.54}, "lowest_mixture_of_other_formulas": [{"formula": "Ba2CaWO6", "space_group": "C2/m", "share_of_atoms": 0.5, "formation_energy_eV_per_atom": -3.073, "structure_is_from": "the Materials Project"}, {"formula": "Sr2CaWO6", "space_group": "P2_1/c", "share_of_atoms": 0.5, "formation_energy_eV_per_atom": -3.058, "structure_is_from": "the Materials Project"}], "energy_above_that_mixture_meV_per_atom": 14}, "notes_on_the_results": {"notes": ["Through its 10 O, Ba shares faces with 3 Sr, 2 Ca and 2 W, edges with 2 Ba, 1 Sr, 2 Ca and 2 W, and corners with 4 Ba and 6 Sr. Through its 12 O, Sr shares faces with 3 Ba, 2 Sr, 4 Ca and 4 W, an edge with 1 Ba, and corners with 6 Ba and 4 Sr. Through its 6 O, each Ca shares faces with 2 Ba and 4 Sr, edges with 2 Ba, and corners with 6 W. Through its 6 O, each W shares faces with 2 Ba and 4 Sr, edges with 2 Ba, and corners with 6 Ca.", "The formation energy is relative to bcc Ba, fcc Sr (ferromagnetic in r²SCAN, unlike the real metal; the moments lower that metal by about 8 meV per Sr atom), fcc Ca, bcc W and O₂ molecules.", "Another structure of this formula, one from the Materials Project in space group Cm, lies 1 meV per atom below the crystal, which counts as a tie, and has nearly the same volume.", "No moments survive from a start with parallel spins.", "The band gap is direct, at Γ. The valence bands are as high at a point near k = (0.33, −0.33, 0), to within 0.01 eV. Here k is in the reciprocal axes of the conventional cell."]}, "run_times": {"relaxation_and_ground_state": ["The learned potential PET-MAD, first guess at the structure, which DFT may not use (20 atoms): 12 s on 4 vCPUs (AMD EPYC).", "r²SCAN single point, 2 runs (20 atoms): 12 s (36 k-points, spin-polarised) and 18 s (150 k-points) on 16 vCPUs (AMD EPYC).", "r²SCAN single point (20 atoms, 24 k-points): 18 s on 4 vCPUs (AMD EPYC).", "r²SCAN relaxation (20 atoms, 36 k-points, 5 steps): 15 s on 16 vCPUs (AMD EPYC).", "r²SCAN single point with band energies, 2 runs (20 atoms, 36 k-points): 9 s (bands at 29 k-points) and 18 s (bands at 131 k-points) on 16 vCPUs (AMD EPYC).", "r²SCAN+SOC single point with band energies (20 atoms, 24 k-points, bands at 13 k-points): 16 s on 16 vCPUs (AMD EPYC).", "Together these used 25 vCPU-minutes."]}}